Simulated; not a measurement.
{"formula": "CsNaPuF6", "space_group": "P-31c", "property": "relaxed structure and formation energy", "method": {"name": "r²SCAN", "program": "dft", "known_error": "On compounds of Pa to Cm in our tests, with or without rVV10, it missed over 50 measured formation enthalpies by 0.07 to 0.08 eV per atom and 147 volumes by 2.2% on average."}, "notes": ["A learned potential took the relaxation's first steps, and DFT finished it. No distortion of lower symmetry was looked for, except any that an order of spins or orbitals brings, so the crystal may be unstable against one.", "The values with spin–orbit coupling rest on a further run, with no atom moved and the spins started along c. All the others leave it out. With Pa to Cm we haven't tested the coupling's effect on the formation energy against measurement, and it can differ much between functionals and between programs.", "The hull is built from a list of measured and predicted phases of these elements, in the same method. Most of those were relaxed by a learned potential and then loosely by DFT, which in a few left the potential's cell as it was.", "In our tests the cohesive energies of Th to Cm missed by up to 1 eV per atom.", "The density takes Pu's mass number as 244.", "The formation energy is relative to bcc Cs, bcc Na, distorted δ-Pu (not its usual form, antiferromagnetic in r²SCAN, unlike the real metal) and F₂ molecules.", "Our list of phases has no other structure of this formula, so none was compared.", "A partly filled 5f shell has several states in r²SCAN, and a calculation can end in one that is up to 0.1 eV per atom above the lowest, with another gap and another ranking of the magnetic orders.", "The moments on plutonium are the spins alone, without the orbital moment, which opposes the spin and is usually as large or larger. The real moments on plutonium, and their order, may be quite different, or they may vanish.", "Plutonium has no stable isotope, so this crystal is radioactive.", "With spin–orbit coupling a gap in r²SCAN is usually too narrow, so it needn't be nearer the real one than the gap without.", "r²SCAN can choose the wrong magnetic order, or give one to a crystal that really has none."], "caution": "Some of these results are doubtful; see the notes after them.", "structure": {"cell": {"a": 6.071, "c": 12.523}, "sites": [["Cs", "2b", 0, 0, 0], ["Na", "2c", "1/3", "2/3", 0.25], ["Pu", "2d", "2/3", "1/3", 0.25], ["F", "12i", 0.0175, 0.3879, 0.6563]], "relaxed_in": "r²SCAN", "before_relaxation": {"source": "a calculated one from the Alexandria database", "space_group": "P-31c", "cell": {"a": 6.143, "c": 12.525}, "sites": [["Cs", "2b", 0, 0, 0], ["Na", "2c", "1/3", "2/3", 0.25], ["Pu", "2d", "2/3", "1/3", 0.25], ["F", "12i", 0.0251, 0.3898, 0.655]]}}, "values": {"formation_energy_eV_per_atom": -3.496, "energy_above_hull_meV_per_atom": null, "cohesive_energy_eV_per_atom": 4.64, "band_gap_eV": 1.61, "gap_is_direct": true, "least_direct_gap_eV": 1.61, "density_g_per_cm3": 4.27, "volume_Å3_per_atom": 22.2, "magnetic_order": "ferromagnetic", "kind_of_order_is_decided_in_this_method": false, "net_moment_μB_per_formula_unit": 4.0, "formation_energy_with_spin_orbit_eV_per_atom": -3.509, "band_gap_with_spin_orbit_eV": 1.32, "dimensions_of_bonding": 3, "is_polar": false, "nearest_neighbours_Å": {"Pu–F": 2.16, "Na–F": 2.31, "Cs–F": 3.02}, "neighbours": {"Cs": "6 F at 3.02 Å [CsF₆ octahedron, angles 83 to 97°]", "Na": "6 F at 2.31 Å [NaF₆ octahedron, angles 74 to 96°]", "Pu": "6 F at 2.16 Å [PuF₆ octahedron, angles 80 to 95°]", "F": "1 Pu at 2.16 Å, 1 Na at 2.31 Å and 1 Cs at 3.02 Å"}, "shortest_distances_of_other_pairs_Å": {"Na–Pu": 3.5}, "lowest_mixture_of_other_formulas": null, "energy_above_that_mixture_meV_per_atom": null}, "notes_on_the_results": {"notes": ["Through its 6 F, Na shares edges with 3 Pu. Through its 6 F, Pu shares edges with 3 Na. That count leaves out Cs.", "The magnetic order is undecided, since the lowest states are too close to rank with confidence.", "A distortion to a lower symmetry strains the crystal by up to 2.4% and shifts atoms by up to 0.07 Å, which is averaged out in the structure that is given.", "The band gap is direct, at M. Both edges of the gap belong to the majority spin. r²SCAN puts the filled 5f levels of plutonium too high and the empty ones too low, so the real gap may be much wider than r²SCAN's, as it was by 1.5 to 2 eV in our tests of three dioxides.", "A run with spin–orbit coupling can settle in several states, so it was started both afresh and from the saved density of a run without the coupling. The start from the density gives the values with the coupling, since it ended 60 meV per Pu atom below the fresh start, which had a gap of 1.58 eV. These starts can't rule out a still lower state. Each run that read the density was on the DFT code, and its time includes a repeat of the run that saved it."]}, "run_times": {"relaxation_and_ground_state": ["The learned potential PET-OMat, first guess at the structure, which DFT may not use (18 atoms): 10 s on 4 vCPUs (AMD EPYC).", "r²SCAN single point, 3 runs (18 atoms, 32 k-points, spin-polarised): from 36 s (light settings) to 59 s on 4 vCPUs (Intel Xeon), summing to 2.5 min.", "r²SCAN single point, 12 runs (spin-polarised): from 18 s (36 atoms, 16 k-points, light settings) to 3.0 min (36 atoms, 60 k-points) on 16 vCPUs, summing to 16 min.", "r²SCAN relaxation, 2 runs (spin-polarised): 55 s (18 atoms, 32 k-points, 7 steps) and 6.9 min (36 atoms, 12 k-points, 8 steps) on 16 vCPUs (Intel Xeon).", "r²SCAN single point with band energies, 3 runs (18 atoms, spin-polarised): from 27 s (16 k-points, bands at 13 k-points) to 2.5 min (120 k-points, bands at 81 k-points) on 16 vCPUs, summing to 3.5 min.", "r²SCAN+SOC single point with band energies (18 atoms, 16 k-points, bands at 13 k-points): 2.4 min on 16 vCPUs (Intel Xeon).", "r²SCAN+SOC single point with band energies, 2 runs (18 atoms, 16 k-points): 7.8 min (bands at 13 k-points) and 25 min (with a search for the band edges over many further k-points) on 4 vCPUs (Intel Xeon).", "Together these used 10 vCPU-hours."]}}